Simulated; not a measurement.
{"formula": "Hg2Mn3O8", "space_group": "C2/m", "property": "phonon spectrum", "method": {"name": "harmonic phonons by finite displacements in r²SCAN+U", "program": "The DFT code for the forces and phonopy 4.13 for the interpolation, with our own scripts for the force constants and sums", "known_error": "In our tests of r²SCAN on magnetic insulators, mostly with a U, the highest optical frequency at Γ, without any longitudinal shift, was typically 1% from the measured one and at worst 35% (17 crystals), and the entropy, which lacks the spins' part, up to 22% too low (4)."}, "notes": ["The force constants are from frozen waves at 6 distinct wavevectors, on a superlattice that is at least 9 Å across.", "The LO–TO splitting is from Born charges and ε∞ found by perturbation theory with PBEsol+U, on the crystal as relaxed in PBEsol+U, with a U of 3.9 eV on Mn, so the longitudinal modes and the highest frequency are less sure than the rest.", "The optical frequencies at Γ are without the shift of the longitudinal modes.", "The sums over the modes are given whether or not the crystal survives to each temperature, and leave out anharmonicity, thermal expansion and the spins' part.", "An instability between the calculated wavevectors could be missed, as could a weak one to a uniform strain.", "The Debye temperature is that of a Debye spectrum with the same mean frequency, and can lie far from the usual one, which rests on the sound waves.", "The dispersion's lines are in the reciprocal axes of the conventional cell, and run from Γ up to the wave that doubles the primitive cell. A point with * is interpolated, which is least sure for the lowest branches, and can make a real mode imaginary. At ζ = 0 the longitudinal modes have their shift for that direction. On a superlattice under 10 Å across, a low mode with * can be off by half or more, as one was in our test of HfVGe. Here the interpolation may well make the lowest modes too soft.", "Wavevectors q are in the reciprocal axes of the conventional cell.", "The values leave out spin–orbit coupling.", "The remaining notes are on the crystal's structure and ground state.", "In our tests on oxides, the gap in r²SCAN with a U missed measured ones by 0.5 eV on average, and was about as often too wide as too narrow.", "r²SCAN+U can choose the wrong magnetic order, or give one to a crystal that really has none."], "caution": "Some of these results are doubtful; see the notes after them.", "values": {"has_imaginary_modes": false, "highest_frequency_cm-1": 697, "optical_frequencies_at_gamma_cm-1": [85, 90, 96, 103, 115, 168, 175, 232, 254, 269, 275, 291, 320, 324, 371, 402, 407, 422, 423, 430, 441, 480, 486, 495, 497, 507, 528, 529, 555, 560, 572, 585, 598, 626, 630, 672], "highest_longitudinal_frequency_at_gamma_cm-1": 676, "frequencies_at_zone_boundary_cm-1": {"q = (1, 0, 0)": [35, 46, 59, 71, 86, 103, 104, 131, 169, 174, 230, 263, 270, 278, 289, 327, 328, 380, 395, 406, 418, 423, 423, 441, 477, 485, 495, 496, 507, 519, 527, 541, 567, 574, 600, 617, 634, 680, 686], "q = (1/2, 1/2, 0)": [55, 63, 77, 82, 86, 103, 119, 121, 177, 203, 229, 244, 259, 262, 289, 346, 356, 361, 374, 388, 413, 421, 444, 469, 471, 487, 492, 516, 518, 546, 553, 559, 564, 588, 603, 622, 629, 655, 665], "q = (0, 0, 1/2)": [58, 78, 80, 86, 89, 102, 122, 148, 156, 183, 220, 238, 244, 284, 298, 306, 330, 342, 380, 389, 423, 434, 438, 447, 469, 491, 501, 513, 532, 539, 541, 546, 566, 595, 603, 615, 637, 645, 670], "q = (1/2, 1/2, 1/2)": [58, 62, 79, 91, 93, 98, 119, 169, 188, 206, 218, 226, 266, 295, 300, 323, 329, 337, 369, 393, 404, 436, 446, 451, 470, 493, 504, 512, 518, 528, 536, 572, 575, 579, 603, 629, 630, 656, 663], "q = (1, 0, 1/2)": [58, 58, 69, 85, 92, 93, 149, 165, 179, 189, 233, 238, 243, 282, 286, 299, 336, 352, 379, 386, 409, 439, 440, 442, 468, 491, 509, 510, 517, 522, 533, 553, 579, 586, 602, 626, 634, 645, 697]}, "dispersion_cm-1": {"(ζ, 0, 0)": {"ζ = 0": [0, 0, 0, 85, 90, 96, 103, 116, 175, 195, 240, 254, 269, 275, 291, 320, 324, 374, 402, 407, 423, 424, 430, 442, 480, 486, 496, 497, 507, 528, 529, 560, 562, 572, 585, 598, 626, 672, 675], "ζ = 1/2*": [7, 28, 75, 79, 80, 96, 102, 110, 178, 187, 235, 259, 268, 276, 290, 324, 326, 376, 398, 407, 421, 423, 427, 441, 476, 486, 496, 498, 507, 522, 528, 551, 565, 571, 599, 602, 631, 676, 681], "ζ = 1": [35, 46, 59, 71, 86, 103, 104, 131, 169, 174, 230, 263, 270, 278, 289, 327, 328, 380, 395, 406, 418, 423, 423, 441, 477, 485, 495, 496, 507, 519, 527, 541, 567, 574, 600, 617, 634, 680, 686]}, "(0, ζ, 0)": {"ζ = 0": [0, 0, 0, 85, 90, 103, 105, 115, 168, 175, 232, 254, 269, 279, 291, 323, 324, 371, 402, 407, 422, 430, 441, 456, 480, 486, 495, 507, 525, 529, 555, 560, 572, 585, 586, 626, 630, 630, 672], "ζ = 1/2*": [55, 63, 69, 80, 89, 103, 107, 131, 185, 199, 230, 245, 259, 262, 290, 346, 356, 360, 373, 389, 412, 422, 444, 468, 473, 486, 492, 515, 518, 541, 555, 564, 565, 593, 602, 620, 629, 651, 667], "ζ = 1": [35, 46, 59, 71, 86, 103, 104, 131, 169, 174, 230, 263, 270, 278, 289, 327, 328, 380, 395, 406, 418, 423, 423, 441, 477, 485, 495, 496, 507, 519, 527, 541, 567, 574, 600, 617, 634, 680, 686]}, "(0, 0, ζ)": {"ζ = 0": [0, 0, 0, 85, 90, 96, 103, 125, 168, 175, 235, 254, 269, 275, 291, 320, 324, 379, 402, 407, 423, 426, 430, 449, 480, 486, 497, 507, 528, 529, 542, 560, 572, 585, 598, 623, 626, 634, 672], "ζ = 1/4*": [38, 44, 74, 83, 95, 97, 100, 149, 173, 195, 200, 233, 255, 276, 300, 315, 335, 374, 380, 393, 415, 432, 441, 453, 471, 491, 496, 510, 531, 535, 537, 547, 574, 592, 603, 623, 633, 633, 672], "ζ = 1/2": [58, 78, 80, 86, 89, 102, 122, 148, 156, 183, 220, 238, 244, 284, 298, 306, 330, 342, 380, 389, 423, 434, 438, 447, 469, 491, 501, 513, 532, 539, 541, 546, 566, 595, 603, 615, 637, 645, 670]}}, "density_of_states": {"bin_width_cm-1": 40, "percent_of_modes": [1, 7, 9, 4, 5, 5, 5, 4, 6, 6, 7, 7, 9, 8, 6, 7, 4, 1]}, "mean_frequency_cm-1": 368, "mean_frequency_by_element_cm-1": {"Hg": 90, "Mn": 335, "O": 451}, "debye_temperature_of_the_mean_frequency_K": 707, "widest_gap_cm-1": 0, "zero_point_energy_meV_per_atom": 68.5, "vibrational_free_energy_meV_per_atom": {"50 K": 68, "100 K": 66, "200 K": 57, "298 K": 41, "600 K": -45, "1000 K": -214}, "vibrational_entropy_J_per_K_mol_atoms": {"50 K": 1.9, "100 K": 5.4, "200 K": 12.7, "298 K": 19.4, "600 K": 34.2, "1000 K": 46.3}, "isochoric_heat_capacity_J_per_K_mol_atoms": {"50 K": 3.4, "100 K": 7.2, "200 K": 14.4, "298 K": 18.7, "600 K": 23.0, "1000 K": 24.2}, "isochoric_specific_heat_at_298_K_J_per_g_K": 0.35, "mean_on_site_force_constant_N_per_m": {"Hg": 123, "Mn": 439, "O": 213}, "rms_displacement_along_one_axis_at_298_K_Å": null, "rms_displacement_along_one_axis_at_0_K_Å": null, "rms_displacement_by_axis_at_298_K_Å": null}, "structure": {"cell": {"a": 10.989, "b": 5.832, "c": 4.979, "beta": 107.33}, "sites": [["Hg", "4i", 0.278, 0, 0.8384], ["Mn", "2a", 0, 0, 0], ["Mn", "4h", 0, 0.2569, 0.5], ["O", "4i", 0.0936, 0, 0.3927], ["O", "4i", 0.3998, 0, 0.5528], ["O", "8j", 0.0992, 0.2222, 0.8809]], "relaxed_in": "r²SCAN+U (U = 1.7 eV on Mn)", "starting_structure": "a calculated one, made by putting other elements into a structure from the Materials Project or the Crystallography Open Database and relaxing it with the learned potential PET-OMat"}, "ground_state": {"method": "r²SCAN+U", "program": "dft", "energy_above_hull_meV_per_atom": 0, "magnetic_order": "antiferromagnetic"}, "notes_on_the_results": {"notes": ["No mode is imaginary at the wavevectors that were calculated. Between them the interpolation dips to 7i cm⁻¹ in a few modes, which is probably its own error. Calculated directly at q = (1/3, 0, 0), where it gave 7i, the lowest mode is 12 cm⁻¹.", "The zone's boundary is listed only where a wave doubles the cell. The softest mode there has 49% of its kinetic energy on Mn, 35% on O and 16% on Hg, and moves the atoms mostly along b.", "The spectrum has no gap wider than 6 cm⁻¹.", "The displacements are unsettled and may be far off, and the sums at 50 to 200 K are less sure than the rest, since they rest on the longest waves, which the interpolation makes too soft.", "The forces are those of its calculated antiferromagnetic order at 0 K."]}, "run_times": {"this_property": ["r²SCAN+U single point, 119 runs (spin-polarised): from 13 s (26 atoms, 96 k-points) to 10 min (78 atoms, 30 k-points) on 16 vCPUs, summing to 3.2 h.", "PBEsol+U single point (26 atoms, 36 k-points, spin-polarised): 25 s on 4 vCPUs (Intel Xeon).", "PBEsol+U single point (26 atoms, 140 k-points, spin-polarised): 43 s on 16 vCPUs (Intel Xeon).", "PBEsol+U relaxation (26 atoms, 36 k-points, spin-polarised, 6 steps): 9 s on 16 vCPUs (Intel Xeon).", "PBEsol+U single point with band energies, 3 runs (26 atoms, 140 k-points, spin-polarised): from 23 s (bands at 22 k-points) to 41 s (bands at 48 k-points) on 16 vCPUs (Intel Xeon), summing to 98 s.", "PBEsol+U DFPT permittivity and Born charges with their ground state (26 atoms, 72 k-points, further k-points of its own for the field's response, spin-polarised): 89 s on 16 vCPUs (Intel Xeon).", "phonopy, phonon spectrum and thermal properties from given force constants (13 atoms): 6 s on 4 vCPUs (AMD EPYC).", "phonopy, phonon density of states from given force constants (13 atoms): 4 s on 4 vCPUs (AMD EPYC).", "phonopy, phonon dispersion from given force constants (13 atoms): 1 s on 4 vCPUs (AMD EPYC).", "Together these used 53 vCPU-hours."]}}